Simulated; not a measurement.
{"formula": "CrNb2Te2Se4", "space_group": "P1", "property": "Bader charges", "method": {"name": "r²SCAN+rVV10, with Bader's analysis of the density", "program": "our DFT code", "known_error": "In our tests on over 100 crystals, our DFT code's and VASP's mean charges of an element differed by 0.01 e in the median, and by about 0.3 e at most, in perchlorates, where our DFT code's match a calculation with all the electrons."}, "notes": ["A Bader charge is not an oxidation state: in a salt it's usually smaller, and in an alloy it also counts how the atoms share the space.", "Our own script averages the atoms' charges, and gives any maximum of the density on a bond between two like atoms of a non-metal or metalloid to those atoms.", "Electrons between the atoms, as in an electride, count as an atom's unless the density has a maximum there.", "The values leave out spin–orbit coupling.", "The remaining notes are on the crystal's structure and ground state.", "Without a U, r²SCAN+rVV10 can turn an insulating sulfide or selenide with moments into a metal, as r²SCAN did GaV₄S₈ in our tests, though most such metals had no gap in HSE06 either.", "r²SCAN+rVV10 can give a metal moments that are too large, or that the real one lacks, and can choose the wrong order."], "structure": {"cell": {"a": 3.493, "b": 6.036, "c": 20.219, "alpha": 87.18, "beta": 85.06, "gamma": 89.97}, "sites": [["Cr", "1a", 0, 0, 0], ["Cr", "1a", 0.4946, 0.4999, 0], ["Nb", "1a", 0.1659, 0.7176, 0.6609], ["Nb", "1a", 0.3283, 0.117, 0.339], ["Nb", "1a", 0.6666, 0.2341, 0.6608], ["Nb", "1a", 0.8275, 0.5998, 0.3391], ["Te", "1a", 0.0426, 0.6804, 0.9107], ["Te", "1a", 0.4515, 0.151, 0.0892], ["Te", "1a", 0.5408, 0.1803, 0.9106], ["Te", "1a", 0.954, 0.6512, 0.0893], ["Se", "1a", 0.1256, 0.0446, 0.742], ["Se", "1a", 0.2064, 0.071, 0.5799], ["Se", "1a", 0.2878, 0.7633, 0.42], ["Se", "1a", 0.3684, 0.7897, 0.258], ["Se", "1a", 0.6251, 0.5467, 0.7445], ["Se", "1a", 0.7085, 0.5746, 0.5774], ["Se", "1a", 0.7858, 0.2593, 0.4226], ["Se", "1a", 0.8692, 0.2876, 0.2554]], "relaxed_in": "r²SCAN+rVV10", "starting_structure": "a calculated one from the Alexandria database"}, "values": {"mean_charges_e": {"Cr": 0.87, "Nb": 1.53, "Te": -0.4, "Se": -0.78}, "mean_basin_volumes_Å3": {"Cr": 12.0, "Nb": 13.9, "Te": 31.5, "Se": 27.3}}, "ground_state": {"method": "r²SCAN+rVV10", "program": "our DFT code", "energy_above_hull_meV_per_atom": 81, "magnetic_order": "antiferromagnetic"}, "notes_on_the_results": {"notes": ["The remaining notes are on the crystal's structure and ground state.", "The crystal's structure is within 0.1 Å of space group Cm.", "The crystal's relaxation began in space group P3m1 with 9 atoms in the primitive cell, and didn't keep that symmetry."]}, "run_times": {"this_property": ["Our DFT code, r²SCAN+rVV10 single point with Bader charges (36 atoms, 112 k-points, spin-polarised): 12 min on 32 vCPUs (AMD EPYC)."]}}